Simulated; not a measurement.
{"formula": "RbMnTiCl6", "space_group": "C2/c", "property": "magnetic ground state among collinear orders", "method": {"name": "r²SCAN+U+rVV10 (U = 1.7 eV on Mn and 1.4 eV on Ti)", "program": "dft", "known_error": "On oxides and halides with a U in our tests, it told rightly whether a magnet has a net moment or is an antiferromagnet in 158 of 184, missed measured ordered moments by 0.3 μB on average, and gave an order to 10 of 11 that really have none. Its competing phases and elements may have used any of our builds. Put on one zero, their energies agreed within 0.13 meV per atom in nine of ten, but about one magnetic run in fifty ended in another state."}, "notes": ["The moments are spins alone, and a site's is that within a sphere whose radius is about 0.4 of its atom's shortest bond.", "The crystal's structure is within 0.1 Å of space group P-31c.", "In our tests on five chlorides and bromides, the gap in r²SCAN with a U was up to 1.5 eV too narrow.", "With a U, an order of the d orbitals can distort a crystal far more than it really does."], "caution": "Some of these results are doubtful; see the notes after them.", "values": {"magnetic_order": "ferromagnetic", "kind_of_order_is_decided_in_this_method": false, "net_moment_μB_per_formula_unit": 6.0, "magnetisation_T": 0.27, "site_moments_μB": {"Mn": 4.48, "Ti": 0.85}, "list_of_orders": [{"order": "spins opposed in none of the Mn–Ti pairs at 3.72 Å, all at 3.77 Å and half at 7.15 Å", "energy_meV_per_magnetic_atom": -0.1}, {"order": "spins opposed in none of the Mn–Ti pairs at 3.72 Å, all at 3.77 Å and all at 7.15 Å", "energy_meV_per_magnetic_atom": -0.1}, {"order": "spins opposed in none of the Mn–Ti pairs at 3.72 Å, all at 3.77 Å and none at 7.15 Å", "energy_meV_per_magnetic_atom": -0.1}, {"order": "parallel spins", "energy_meV_per_magnetic_atom": 0}, {"order": "spins opposed in all of the Mn–Ti pairs at 3.72 Å, all at 3.77 Å and none at 7.15 Å", "energy_meV_per_magnetic_atom": 1.8}, {"order": "Mn opposed to Ti (spins opposed in all of the Mn–Ti pairs at 3.72 Å, all at 3.77 Å and all at 7.15 Å)", "energy_meV_per_magnetic_atom": 1.8}]}, "structure": {"cell": {"a": 6.483, "b": 11.2, "c": 14.295, "beta": 90.27}, "sites": [["Rb", "4a", 0, 0, 0], ["Mn", "4e", 0, 0.3297, 0.25], ["Ti", "4e", 0, 0.6663, 0.25], ["Cl", "8f", 0.1299, 0.4957, 0.8477], ["Cl", "8f", 0.1763, 0.1884, 0.8481], ["Cl", "8f", 0.195, 0.1838, 0.3506]], "relaxed_in": "r²SCAN+U+rVV10 (U = 1.7 eV on Mn and 1.4 eV on Ti)", "starting_structure": "a calculated one from the Alexandria database"}, "ground_state": {"method": "r²SCAN+U+rVV10", "program": "dft", "energy_above_hull_meV_per_atom": 22}, "notes_on_the_results": {"notes": ["By their coarse meshes of k-points, the list's energies can be several meV off.", "The crystal's relaxation began in space group P-31c with 18 atoms in the primitive cell, and didn't keep that symmetry.", "The magnetic order is undecided, since the lowest states are too close to rank with confidence. One of them has opposed spins and no net moment, and the values are for another.", "This is the lowest state found from 18 collinear starts. The list's distances and energies, per Mn or Ti atom, are from rougher runs with fewer k-points, on the structure relaxed from parallel spins. The differences below zero are too small for those runs to tell, and the lowest had no final run. In the rougher runs, an opposed order at +0.7 meV per Mn or Ti atom has a gap in r²SCAN+U+rVV10 that is 0.16 eV wider than parallel spins'. The list leaves out further states, from 0.0 up.", "The electrons with a U may settle in several states, and this is the lowest that a search found in this cell. The orbitals with a U have less symmetry than the starting structure, and the atoms were free to follow."]}}